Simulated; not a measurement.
{"material": "amorphous Mg₂Y₂O₅ on GaN", "family": "amorphous insulators on GaN and silicon carbide", "design": {"channel": "GaN", "host": "Y", "guest": "Mg", "share": 0.5, "nitrogen": 0}, "what": "one periodic stack of amorphous Mg₂Y₂O₅ and GaN(0001), with two interfaces", "formula": "Ga120Mg26Y26H18N120O74", "method": "Quenched from the melt with the learned potential PET-MAD, and partly relaxed in r²SCAN with the channel's inner planes held. The barriers use this stack's line-up, HSE06 edges for the channel, and dielectric-dependent PBE0 edges for the vibrating glass. The channel is two mirrored halves, whose backs are capped with hydrogen and face each other across a gap.", "check_against_measurements": {"summary": "Barriers for holes were compared with 18 photoemission values from three groups, mostly of simple oxides on GaN. A change of insulator within one group's values was 0.63 eV off, against 1.03 eV for predicting no change, but among the metal oxides alone it was hardly better than predicting no change. Barriers for electrons failed the same check (1.6 eV off, no better than no change), and oxynitrides, the interface's own dipole and the other properties are unchecked.", "properties": {"barrier for holes": {"bar": "missed, with an error in a change of 0.63 eV, where 0.5 was allowed and predicting no change gives 1.03", "least_change_taken_as_resolved": "0.65 eV"}}, "failed": {"barrier for electrons": "an error in a change of 1.63 eV, against a bar of 0.50 and 1.60 for predicting no change"}}, "known_limit": "Against 12 measured cases on GaN and SiC, ten of this method's conduction edges were within about 0.8 eV, as often high as low. MgO's was about 3 eV too low, and that of an oxide of Al and Ti 1.5 eV too high. So a change in the barrier for electrons between insulators was no better than predicting none.", "caveats": ["By our own rule, a cell is partly crystallised if its cations' strongest Bragg peak is over half a perfect crystal's. Glassy ones have 0.15 to 0.4 of it, and some lie between.", "The hybrid's gaps of these glasses can miss those of real films by about 2 eV either way. Silica's is 9.9 eV against a measured 8.9 (Afanas'ev and Stesmans, 2000), and MgO's barriers on GaN are 2.3 eV for holes and 0.1 for electrons, against a measured 1.2 and 2.8 (Supardan and colleagues, 2019)."], "against_photoemission": "This very pair wasn't compared. In the check's MgO on GaN, the insulator's conduction edge over the channel's valence edge is 2.91 eV below one group's measured value, and the barrier for holes is 1.12 eV above one group's measured value. This design may miss by another amount.", "quench_ps": 13.8, "partly_crystallised": false, "strongest_bragg_peak_of_the_cations": 0.284, "barriers_ev": {"electrons": 1.547, "holes": 0.977}, "r2scan_gap_at_one_k_point_ev": 2.188, "largest_force_left_ev_angstrom": 0.052, "structure_from_learned_potential": {"lattice_angstrom": [[9.567, 5.524, 0.0], [-9.567, 5.524, 0.0], [0.0, 0.0, 47.252]], "sites_fractional": [["Ga", 0.0046, 0.5036, 0.585], ["Ga", 0.1712, 0.8351, 0.5945], ["Ga", 0.0051, 0.9998, 0.5941], ["Ga", 0.176, 0.337, 0.5938], ["Ga", 0.3436, 0.6718, 0.5953], ["Ga", 0.3366, 0.1686, 0.5951], ["Ga", 0.5066, 0.5047, 0.5955], ["Ga", 0.672, 0.8397, 0.5927], ["Ga", 0.5055, 0.0045, 0.5946], ["Ga", 0.6654, 0.3333, 0.5937], ["Ga", 0.8343, 0.6684, 0.5944], ["Ga", 0.8381, 0.1668, 0.5927], ["N", 0.1741, 0.6694, 0.5803], ["N", 0.3364, 0.0012, 0.5808], ["N", 0.1698, 0.1681, 0.5804], ["N", 0.3401, 0.5048, 0.5807], ["N", 0.5026, 0.8378, 0.5799], ["N", 0.5027, 0.3374, 0.5801], ["N", 0.6701, 0.6699, 0.5803], ["N", 0.8415, 0.0037, 0.5794], ["N", 0.672, 0.17, 0.5801], ["N", 0.8352, 0.501, 0.58], ["N", 0.0032, 0.8321, 0.5805], ["N", 0.0066, 0.3361, 0.5801], ["Ga", 0.1706, 0.6699, 0.5381], ["Ga", 0.3342, 0.0008, 0.5394], ["Ga", 0.1673, 0.1663, 0.5392], ["Ga", 0.335, 0.501, 0.5394], ["Ga", 0.5003, 0.8342, 0.539], ["Ga", 0.4995, 0.3339, 0.5392], ["Ga", 0.6664, 0.6666, 0.5391], ["Ga", 0.8345, 0.9998, 0.5385], ["Ga", 0.6667, 0.1667, 0.5389], ["Ga", 0.8311, 0.5001, 0.5379], ["Ga", 0.0004, 0.8333, 0.5392], ["Ga", 0.0009, 0.3314, 0.5378], ["N", 0.0, 0.5, 0.5253], ["N", 0.1667, 0.8333, 0.5253], ["N", 0.0, 0.0, 0.5253], ["N", 0.1667, 0.3333, 0.5253], ["N", 0.3333, 0.6667, 0.5253], ["N", 0.3333, 0.1667, 0.5253], ["N", 0.5, 0.5, 0.5253], ["N", 0.6667, 0.8333, 0.5253], ["N", 0.5, 0.0, 0.5253], ["N", 0.6667, 0.3333, 0.5253], ["N", 0.8333, 0.6667, 0.5253], ["N", 0.8333, 0.1667, 0.5253], ["Ga", 0.0, 0.5, 0.4839], ["Ga", 0.1667, 0.8333, 0.4839], ["Ga", 0.0, 0.0, 0.4839], ["Ga", 0.1667, 0.3333, 0.4839], ["Ga", 0.3333, 0.6667, 0.4839], ["Ga", 0.3333, 0.1667, 0.4839], ["Ga", 0.5, 0.5, 0.4839], ["Ga", 0.6667, 0.8333, 0.4839], ["Ga", 0.5, 0.0, 0.4839], ["Ga", 0.6667, 0.3333, 0.4839], ["Ga", 0.8333, 0.6667, 0.4839], ["Ga", 0.8333, 0.1667, 0.4839], ["N", 0.1667, 0.6667, 0.4703], ["N", 0.3333, 1.0, 0.4703], ["N", 0.1667, 0.1667, 0.4703], ["N", 0.3333, 0.5, 0.4703], ["N", 0.5, 0.8333, 0.4703], ["N", 0.5, 0.3333, 0.4703], ["N", 0.6667, 0.6667, 0.4703], ["N", 0.8333, 1.0, 0.4703], ["N", 0.6667, 0.1667, 0.4703], ["N", 0.8333, 0.5, 0.4703], ["N", 0.0, 0.8333, 0.4703], ["N", 1.0, 0.3333, 0.4703], ["Ga", 0.1667, 0.6667, 0.4289], ["Ga", 0.3333, 1.0, 0.4289], ["Ga", 0.1667, 0.1667, 0.4289], ["Ga", 0.3333, 0.5, 0.4289], ["Ga", 0.5, 0.8333, 0.4289], ["Ga", 0.5, 0.3333, 0.4289], ["Ga", 0.6667, 0.6667, 0.4289], ["Ga", 0.8333, 1.0, 0.4289], ["Ga", 0.6667, 0.1667, 0.4289], ["Ga", 0.8333, 0.5, 0.4289], ["Ga", 0.0, 0.8333, 0.4289], ["Ga", 1.0, 0.3333, 0.4289], ["N", 0.0, 0.5, 0.4153], ["N", 0.1667, 0.8333, 0.4153], ["N", 0.0, 0.0, 0.4153], ["N", 0.1667, 0.3333, 0.4153], ["N", 0.3333, 0.6667, 0.4153], ["N", 0.3333, 0.1667, 0.4153], ["N", 0.5, 0.5, 0.4153], ["N", 0.6667, 0.8333, 0.4153], ["N", 0.5, 0.0, 0.4153], ["N", 0.6667, 0.3333, 0.4153], ["N", 0.8333, 0.6667, 0.4153], ["N", 0.8333, 0.1667, 0.4153], ["Ga", 0.0, 0.5, 0.3739], ["Ga", 0.1667, 0.8333, 0.3739], ["Ga", 0.0, 0.0, 0.3739], ["Ga", 0.1667, 0.3333, 0.3739], ["Ga", 0.3333, 0.6667, 0.3739], ["Ga", 0.3333, 0.1667, 0.3739], ["Ga", 0.5, 0.5, 0.3739], ["Ga", 0.6667, 0.8333, 0.3739], ["Ga", 0.5, 0.0, 0.3739], ["Ga", 0.6667, 0.3333, 0.3739], ["Ga", 0.8333, 0.6667, 0.3739], ["Ga", 0.8333, 0.1667, 0.3739], ["N", 0.1667, 0.6667, 0.3604], ["N", 0.3333, 1.0, 0.3604], ["N", 0.1667, 0.1667, 0.3604], ["N", 0.3333, 0.5, 0.3604], ["N", 0.5, 0.8333, 0.3604], ["N", 0.5, 0.3333, 0.3604], ["N", 0.6667, 0.6667, 0.3604], ["N", 0.8333, 1.0, 0.3604], ["N", 0.6667, 0.1667, 0.3604], ["N", 0.8333, 0.5, 0.3604], ["N", 0.0, 0.8333, 0.3604], ["N", 1.0, 0.3333, 0.3604], ["H", 0.3333, 1.0, 0.3388], ["H", 0.1667, 0.1667, 0.3388], ["H", 0.3333, 0.5, 0.3388], ["H", 0.5, 0.8333, 0.3388], ["H", 0.6667, 0.6667, 0.3388], ["H", 0.6667, 0.1667, 0.3388], ["H", 0.8333, 0.5, 0.3388], ["H", 0.0, 0.8333, 0.3388], ["H", 1.0, 0.3333, 0.3388], ["Ga", 0.0068, 0.5095, 0.9988], ["Ga", 0.1661, 0.8381, 0.9993], ["Ga", 0.9961, 0.9995, 0.9995], ["Ga", 0.1695, 0.3421, 0.9988], ["Ga", 0.3401, 0.6722, 0.0005], ["Ga", 0.3378, 0.1703, 0.0085], ["Ga", 0.4988, 0.5012, 0.9999], ["Ga", 0.6713, 0.8367, 0.9987], ["Ga", 0.5029, 0.0021, 0.9979], ["Ga", 0.6705, 0.3347, 0.0013], ["Ga", 0.8324, 0.6664, 0.9986], ["Ga", 0.8338, 0.1729, 0.9997], ["N", 0.173, 0.6756, 0.0134], ["N", 0.3353, 0.0014, 0.0134], ["N", 0.1677, 0.1697, 0.0121], ["N", 0.3343, 0.5026, 0.014], ["N", 0.5055, 0.8389, 0.0135], ["N", 0.5034, 0.3374, 0.0149], ["N", 0.667, 0.6672, 0.013], ["N", 0.8363, 0.0063, 0.0136], ["N", 0.6656, 0.1664, 0.014], ["N", 0.8377, 0.5038, 0.0133], ["N", 0.9985, 0.8349, 0.0131], ["N", 0.003, 0.3392, 0.0131], ["Ga", 0.1674, 0.6673, 0.0546], ["Ga", 0.334, 0.9974, 0.0556], ["Ga", 0.1643, 0.167, 0.0554], ["Ga", 0.3335, 0.5005, 0.055], ["Ga", 0.5013, 0.8342, 0.0545], ["Ga", 0.5029, 0.3362, 0.0563], ["Ga", 0.6672, 0.6675, 0.0544], ["Ga", 0.8329, 0.0006, 0.0546], ["Ga", 0.6665, 0.1659, 0.0549], ["Ga", 0.8349, 0.5013, 0.0546], ["Ga", 0.9994, 0.833, 0.0546], ["Ga", 0.0, 0.3343, 0.0544], ["N", 0.0, 0.5, 0.0685], ["N", 0.1667, 0.8333, 0.0685], ["N", 0.0, 0.0, 0.0685], ["N", 0.1667, 0.3333, 0.0685], ["N", 0.3333, 0.6667, 0.0685], ["N", 0.3333, 0.1667, 0.0685], ["N", 0.5, 0.5, 0.0685], ["N", 0.6667, 0.8333, 0.0685], ["N", 0.5, 0.0, 0.0685], ["N", 0.6667, 0.3333, 0.0685], ["N", 0.8333, 0.6667, 0.0685], ["N", 0.8333, 0.1667, 0.0685], ["Ga", 0.0, 0.5, 0.1099], ["Ga", 0.1667, 0.8333, 0.1099], ["Ga", 0.0, 0.0, 0.1099], ["Ga", 0.1667, 0.3333, 0.1099], ["Ga", 0.3333, 0.6667, 0.1099], ["Ga", 0.3333, 0.1667, 0.1099], ["Ga", 0.5, 0.5, 0.1099], ["Ga", 0.6667, 0.8333, 0.1099], ["Ga", 0.5, 0.0, 0.1099], ["Ga", 0.6667, 0.3333, 0.1099], ["Ga", 0.8333, 0.6667, 0.1099], ["Ga", 0.8333, 0.1667, 0.1099], ["N", 0.1667, 0.6667, 0.1235], ["N", 0.3333, 1.0, 0.1235], ["N", 0.1667, 0.1667, 0.1235], ["N", 0.3333, 0.5, 0.1235], ["N", 0.5, 0.8333, 0.1235], ["N", 0.5, 0.3333, 0.1235], ["N", 0.6667, 0.6667, 0.1235], ["N", 0.8333, 1.0, 0.1235], ["N", 0.6667, 0.1667, 0.1235], ["N", 0.8333, 0.5, 0.1235], ["N", 0.0, 0.8333, 0.1235], ["N", 1.0, 0.3333, 0.1235], ["Ga", 0.1667, 0.6667, 0.1649], ["Ga", 0.3333, 1.0, 0.1649], ["Ga", 0.1667, 0.1667, 0.1649], ["Ga", 0.3333, 0.5, 0.1649], ["Ga", 0.5, 0.8333, 0.1649], ["Ga", 0.5, 0.3333, 0.1649], ["Ga", 0.6667, 0.6667, 0.1649], ["Ga", 0.8333, 1.0, 0.1649], ["Ga", 0.6667, 0.1667, 0.1649], ["Ga", 0.8333, 0.5, 0.1649], ["Ga", 0.0, 0.8333, 0.1649], ["Ga", 1.0, 0.3333, 0.1649], ["N", 0.0, 0.5, 0.1784], ["N", 0.1667, 0.8333, 0.1784], ["N", 0.0, 0.0, 0.1784], ["N", 0.1667, 0.3333, 0.1784], ["N", 0.3333, 0.6667, 0.1784], ["N", 0.3333, 0.1667, 0.1784], ["N", 0.5, 0.5, 0.1784], ["N", 0.6667, 0.8333, 0.1784], ["N", 0.5, 0.0, 0.1784], ["N", 0.6667, 0.3333, 0.1784], ["N", 0.8333, 0.6667, 0.1784], ["N", 0.8333, 0.1667, 0.1784], ["Ga", 0.0, 0.5, 0.2199], ["Ga", 0.1667, 0.8333, 0.2199], ["Ga", 0.0, 0.0, 0.2199], ["Ga", 0.1667, 0.3333, 0.2199], ["Ga", 0.3333, 0.6667, 0.2199], ["Ga", 0.3333, 0.1667, 0.2199], ["Ga", 0.5, 0.5, 0.2199], ["Ga", 0.6667, 0.8333, 0.2199], ["Ga", 0.5, 0.0, 0.2199], ["Ga", 0.6667, 0.3333, 0.2199], ["Ga", 0.8333, 0.6667, 0.2199], ["Ga", 0.8333, 0.1667, 0.2199], ["N", 0.1667, 0.6667, 0.2334], ["N", 0.3333, 1.0, 0.2334], ["N", 0.1667, 0.1667, 0.2334], ["N", 0.3333, 0.5, 0.2334], ["N", 0.5, 0.8333, 0.2334], ["N", 0.5, 0.3333, 0.2334], ["N", 0.6667, 0.6667, 0.2334], ["N", 0.8333, 1.0, 0.2334], ["N", 0.6667, 0.1667, 0.2334], ["N", 0.8333, 0.5, 0.2334], ["N", 0.0, 0.8333, 0.2334], ["N", 1.0, 0.3333, 0.2334], ["H", 0.3333, 1.0, 0.255], ["H", 0.1667, 0.1667, 0.255], ["H", 0.3333, 0.5, 0.255], ["H", 0.5, 0.8333, 0.255], ["H", 0.6667, 0.6667, 0.255], ["H", 0.6667, 0.1667, 0.255], ["H", 0.8333, 0.5, 0.255], ["H", 0.0, 0.8333, 0.255], ["H", 1.0, 0.3333, 0.255], ["O", 0.4021, 0.5615, 0.6899], ["O", 0.0187, 0.376, 0.6846], ["O", 0.1605, 0.5025, 0.737], ["O", 0.6847, 0.6323, 0.6895], ["O", 0.4658, 0.3236, 0.7369], ["Mg", 0.6869, 0.0201, 0.6528], ["O", 0.2258, 0.6819, 0.6888], ["O", 0.5206, 0.0233, 0.6337], ["O", 0.1387, 0.5895, 0.8495], ["O", 0.6978, 0.888, 0.8656], ["O", 0.5146, 0.5939, 0.7468], ["Mg", 0.2911, 0.2233, 0.7616], ["O", 0.8301, 0.0132, 0.6801], ["O", 0.7328, 0.6639, 0.8511], ["Mg", 0.6781, 0.5007, 0.6569], ["O", 0.5057, 0.3357, 0.6814], ["Y", 0.3525, 0.8623, 0.6613], ["Mg", 0.2965, 0.6506, 0.8757], ["Mg", 0.831, 0.0256, 0.9419], ["O", 0.9826, 0.1559, 0.9125], ["Mg", 0.3611, 0.3379, 0.6527], ["O", 0.394, 0.0206, 0.8075], ["O", 0.9431, 0.1436, 0.7379], ["O", 0.3641, 0.6824, 0.9618], ["O", 0.2051, 0.2657, 0.6883], ["O", 0.5454, 0.3023, 0.8423], ["Y", 0.6457, 0.1799, 0.9321], ["O", 0.6353, 0.1542, 0.74], ["Mg", 0.5993, 0.6926, 0.8735], ["Y", 0.9033, 0.1551, 0.8067], ["O", 0.6781, 0.0108, 0.9155], ["O", 0.018, 0.9902, 0.6332], ["Y", 0.4492, 0.3791, 0.876], ["Mg", 0.5379, 0.9234, 0.881], ["O", 0.1182, 0.9185, 0.8402], ["Y", 0.3997, 0.7093, 0.7257], ["Y", 0.5167, 1.0, 0.7708], ["O", 0.1313, 0.1179, 0.7882], ["O", 0.6081, 0.8813, 0.7498], ["Mg", 0.0909, 0.3133, 0.7186], ["O", 0.6823, 0.1807, 0.6816], ["O", 0.8308, 0.655, 0.6331], ["O", 0.1875, 0.3434, 0.6329], ["Y", 0.9988, 0.9955, 0.7548], ["Y", 0.0013, 0.3553, 0.9335], ["O", 0.8298, 0.6612, 0.9593], ["O", 0.3708, 0.3541, 0.7938], ["O", 0.8499, 0.7717, 0.7513], ["Y", 0.2111, 0.7091, 0.9361], ["Y", 0.3698, 0.5298, 0.9296], ["Mg", 0.1786, 0.8919, 0.8784], ["Mg", 0.5053, 0.4921, 0.7108], ["Mg", 0.8332, 0.6727, 0.7157], ["Mg", 0.5004, 0.1765, 0.6553], ["O", 0.6947, 0.1182, 0.8022], ["Y", 0.239, 0.7899, 0.8222], ["O", 0.1658, 0.8117, 0.6333], ["O", 0.6491, 0.1215, 0.8669], ["O", 0.2532, 0.2706, 0.8495], ["Mg", 0.8762, 0.6224, 0.7731], ["O", 0.328, 0.8473, 0.7436], ["O", 0.1605, 0.854, 0.9602], ["Mg", 0.7054, 0.5007, 0.8309], ["O", 0.2032, 0.0668, 0.7344], ["O", 0.8485, 0.3591, 0.9051], ["O", 0.1286, 0.0115, 0.9024], ["Mg", 0.5744, 0.137, 0.8306], ["O", 0.6572, 0.3281, 0.9633], ["O", 0.1759, 0.344, 0.9596], ["O", 0.4279, 0.7506, 0.9081], ["Mg", 0.9872, 0.4891, 0.8231], ["Mg", 0.5379, 0.8568, 0.9417], ["Mg", 0.1507, 0.5538, 0.776], ["O", 0.4089, 0.5659, 0.8583], ["O", 0.8308, 0.187, 0.9608], ["Mg", 0.8041, 0.0855, 0.8803], ["O", 0.6978, 0.564, 0.7919], ["Y", 0.229, 0.5116, 0.6645], ["O", 0.5351, 0.8635, 0.6872], ["O", 0.8328, 0.4927, 0.6829], ["O", 0.0426, 0.5361, 0.9608], ["Y", 0.0182, 0.1519, 0.6587], ["O", 0.5715, 0.3093, 0.9053], ["O", 0.9921, 0.0018, 0.96], ["O", 0.2795, 0.3241, 0.9059], ["O", 0.5152, 0.5143, 0.635], ["O", 0.1662, 0.5283, 0.9079], ["O", 0.8582, 0.179, 0.6317], ["Y", 0.1759, 0.1675, 0.9367], ["Y", 0.2752, 0.1325, 0.8212], ["Y", 0.0013, 0.8118, 0.6565], ["O", 0.3409, 0.0271, 0.6856], ["Y", 0.0256, 0.5635, 0.7108], ["O", 0.3511, 0.1813, 0.633], ["Mg", 0.3249, 0.1856, 0.7027], ["O", 0.6694, 0.341, 0.6326], ["O", 0.9497, 0.1162, 0.8504], ["Mg", 0.5312, 0.4517, 0.7702], ["Y", 0.6528, 0.4871, 0.9369], ["O", 0.689, 0.8519, 0.9606], ["O", 0.3241, 0.6644, 0.7988], ["Y", 0.8389, 0.3391, 0.6565], ["O", 0.6772, 0.8662, 0.6303], ["Mg", 0.1086, 0.1822, 0.8787], ["Mg", 0.2281, 0.9115, 0.719], ["Y", 0.5825, 0.7154, 0.6626], ["Y", 0.7255, 0.0433, 0.716], ["O", 0.8447, 0.931, 0.7983], ["Mg", 0.9936, 0.5361, 0.8818], ["O", 0.039, 0.6348, 0.7928], ["O", 0.0617, 0.3832, 0.8027], ["Y", 0.2833, 0.461, 0.8211], ["O", 0.4814, 0.4719, 0.9617], ["O", 0.0317, 0.7763, 0.7027], ["O", 0.0624, 0.7233, 0.9029], ["O", 0.8337, 0.5126, 0.7381], ["O", 0.8433, 0.4592, 0.8491], ["O", 0.4947, 0.9974, 0.9591], ["Mg", 0.7026, 0.315, 0.8745], ["Y", 0.8767, 0.881, 0.8425], ["Y", 0.9904, 0.8252, 0.934], ["Y", 0.6572, 0.3234, 0.716], ["Y", 0.671, 0.7532, 0.7755], ["O", 0.3388, 0.8583, 0.8651], ["O", 0.3531, 0.681, 0.6344], ["O", 0.5608, 0.5659, 0.9057]]}, "structure_after_r2scan": {"lattice_angstrom": [[9.567, 5.524, 0.0], [-9.567, 5.524, 0.0], [0.0, 0.0, 47.252]], "sites_fractional": [["Ga", 0.0022, 0.5016, 0.5851], ["Ga", 0.1681, 0.8317, 0.5945], ["Ga", 0.0025, 0.9968, 0.5944], ["Ga", 0.1724, 0.3335, 0.5939], ["Ga", 0.3403, 0.6677, 0.5956], ["Ga", 0.3334, 0.1653, 0.5948], ["Ga", 0.5032, 0.5008, 0.5955], ["Ga", 0.6691, 0.8361, 0.5933], ["Ga", 0.5014, 0.0004, 0.5947], ["Ga", 0.6618, 0.3299, 0.5939], ["Ga", 0.8313, 0.6654, 0.5949], ["Ga", 0.8344, 0.1635, 0.5928], ["N", 0.1723, 0.6669, 0.5802], ["N", 0.3337, 0.9982, 0.5807], ["N", 0.1666, 0.1651, 0.5803], ["N", 0.337, 0.5012, 0.5808], ["N", 0.5, 0.8343, 0.5801], ["N", 0.5, 0.3344, 0.58], ["N", 0.6674, 0.6668, 0.5805], ["N", 0.8386, 0.0005, 0.5797], ["N", 0.6684, 0.1665, 0.5802], ["N", 0.8322, 0.4983, 0.5802], ["N", 0.0005, 0.8293, 0.5806], ["N", 0.0033, 0.3333, 0.5802], ["Ga", 0.1706, 0.6697, 0.5383], ["Ga", 0.3339, 0.0005, 0.5395], ["Ga", 0.1668, 0.1659, 0.5393], ["Ga", 0.3346, 0.5007, 0.5395], ["Ga", 0.5, 0.8339, 0.5392], ["Ga", 0.4992, 0.3337, 0.5392], ["Ga", 0.6661, 0.6664, 0.5394], ["Ga", 0.8342, 0.9993, 0.5388], ["Ga", 0.6661, 0.1662, 0.5391], ["Ga", 0.8305, 0.4999, 0.5382], ["Ga", 0.9999, 0.833, 0.5393], ["Ga", 0.0007, 0.331, 0.538], ["N", 0.0, 0.5, 0.5253], ["N", 0.1667, 0.8333, 0.5253], ["N", 0.0, 0.0, 0.5253], ["N", 0.1667, 0.3333, 0.5253], ["N", 0.3333, 0.6667, 0.5253], ["N", 0.3333, 0.1667, 0.5253], ["N", 0.5, 0.5, 0.5253], ["N", 0.6667, 0.8333, 0.5253], ["N", 0.5, 0.0, 0.5253], ["N", 0.6667, 0.3333, 0.5253], ["N", 0.8333, 0.6667, 0.5253], ["N", 0.8333, 0.1667, 0.5253], ["Ga", 0.0, 0.5, 0.4839], ["Ga", 0.1667, 0.8333, 0.4839], ["Ga", 0.0, 0.0, 0.4839], ["Ga", 0.1667, 0.3333, 0.4839], ["Ga", 0.3333, 0.6667, 0.4839], ["Ga", 0.3333, 0.1667, 0.4839], ["Ga", 0.5, 0.5, 0.4839], ["Ga", 0.6667, 0.8333, 0.4839], ["Ga", 0.5, 0.0, 0.4839], ["Ga", 0.6667, 0.3333, 0.4839], ["Ga", 0.8333, 0.6667, 0.4839], ["Ga", 0.8333, 0.1667, 0.4839], ["N", 0.1667, 0.6667, 0.4703], ["N", 0.3333, 1.0, 0.4703], ["N", 0.1667, 0.1667, 0.4703], ["N", 0.3333, 0.5, 0.4703], ["N", 0.5, 0.8333, 0.4703], ["N", 0.5, 0.3333, 0.4703], ["N", 0.6667, 0.6667, 0.4703], ["N", 0.8333, 1.0, 0.4703], ["N", 0.6667, 0.1667, 0.4703], ["N", 0.8333, 0.5, 0.4703], ["N", 0.0, 0.8333, 0.4703], ["N", 1.0, 0.3333, 0.4703], ["Ga", 0.1667, 0.6667, 0.4289], ["Ga", 0.3333, 1.0, 0.4289], ["Ga", 0.1667, 0.1667, 0.4289], ["Ga", 0.3333, 0.5, 0.4289], ["Ga", 0.5, 0.8333, 0.4289], ["Ga", 0.5, 0.3333, 0.4289], ["Ga", 0.6667, 0.6667, 0.4289], ["Ga", 0.8333, 1.0, 0.4289], ["Ga", 0.6667, 0.1667, 0.4289], ["Ga", 0.8333, 0.5, 0.4289], ["Ga", 0.0, 0.8333, 0.4289], ["Ga", 1.0, 0.3333, 0.4289], ["N", 0.0, 0.5, 0.4153], ["N", 0.1667, 0.8333, 0.4153], ["N", 0.0, 0.0, 0.4153], ["N", 0.1667, 0.3333, 0.4153], ["N", 0.3333, 0.6667, 0.4153], ["N", 0.3333, 0.1667, 0.4153], ["N", 0.5, 0.5, 0.4153], ["N", 0.6667, 0.8333, 0.4153], ["N", 0.5, 0.0, 0.4153], ["N", 0.6667, 0.3333, 0.4153], ["N", 0.8333, 0.6667, 0.4153], ["N", 0.8333, 0.1667, 0.4153], ["Ga", 0.0, 0.5, 0.3739], ["Ga", 0.1667, 0.8333, 0.3739], ["Ga", 0.0, 0.0, 0.3739], ["Ga", 0.1667, 0.3333, 0.3739], ["Ga", 0.3333, 0.6667, 0.3739], ["Ga", 0.3333, 0.1667, 0.3739], ["Ga", 0.5, 0.5, 0.3739], ["Ga", 0.6667, 0.8333, 0.3739], ["Ga", 0.5, 0.0, 0.3739], ["Ga", 0.6667, 0.3333, 0.3739], ["Ga", 0.8333, 0.6667, 0.3739], ["Ga", 0.8333, 0.1667, 0.3739], ["N", 0.1667, 0.6667, 0.3604], ["N", 0.3333, 1.0, 0.3604], ["N", 0.1667, 0.1667, 0.3604], ["N", 0.3333, 0.5, 0.3604], ["N", 0.5, 0.8333, 0.3604], ["N", 0.5, 0.3333, 0.3604], ["N", 0.6667, 0.6667, 0.3604], ["N", 0.8333, 1.0, 0.3604], ["N", 0.6667, 0.1667, 0.3604], ["N", 0.8333, 0.5, 0.3604], ["N", 0.0, 0.8333, 0.3604], ["N", 1.0, 0.3333, 0.3604], ["H", 0.3333, 1.0, 0.3388], ["H", 0.1667, 0.1667, 0.3388], ["H", 0.3333, 0.5, 0.3388], ["H", 0.5, 0.8333, 0.3388], ["H", 0.6667, 0.6667, 0.3388], ["H", 0.6667, 0.1667, 0.3388], ["H", 0.8333, 0.5, 0.3388], ["H", 0.0, 0.8333, 0.3388], ["H", 1.0, 0.3333, 0.3388], ["Ga", 0.0018, 0.5047, 0.9989], ["Ga", 0.1616, 0.8345, 0.9991], ["Ga", 0.9907, 0.9951, 0.9996], ["Ga", 0.1644, 0.3377, 0.9986], ["Ga", 0.3347, 0.6682, 0.0005], ["Ga", 0.3347, 0.1682, 0.0082], ["Ga", 0.4942, 0.4981, 0.9997], ["Ga", 0.6656, 0.8324, 0.999], ["Ga", 0.4976, 0.9981, 0.9983], ["Ga", 0.6655, 0.3312, 0.001], ["Ga", 0.8265, 0.6615, 0.9985], ["Ga", 0.8285, 0.1687, 0.9999], ["N", 0.168, 0.6719, 0.0134], ["N", 0.3304, 0.9984, 0.0134], ["N", 0.1634, 0.1659, 0.012], ["N", 0.3295, 0.4987, 0.0139], ["N", 0.5004, 0.8349, 0.0137], ["N", 0.4999, 0.3354, 0.015], ["N", 0.6626, 0.6638, 0.0131], ["N", 0.8313, 0.0024, 0.0136], ["N", 0.6612, 0.1634, 0.0141], ["N", 0.8332, 0.4999, 0.0133], ["N", 0.9937, 0.8307, 0.013], ["N", 0.9985, 0.3351, 0.0131], ["Ga", 0.1669, 0.667, 0.0545], ["Ga", 0.3334, 0.9972, 0.0554], ["Ga", 0.1638, 0.1668, 0.0551], ["Ga", 0.3329, 0.5001, 0.0548], ["Ga", 0.5006, 0.8337, 0.0545], ["Ga", 0.5024, 0.3361, 0.0561], ["Ga", 0.6666, 0.6669, 0.0543], ["Ga", 0.8322, 0.0002, 0.0546], ["Ga", 0.6659, 0.1656, 0.0548], ["Ga", 0.8342, 0.5008, 0.0544], ["Ga", 0.9987, 0.8323, 0.0544], ["Ga", 0.9995, 0.3338, 0.0543], ["N", 0.0, 0.5, 0.0685], ["N", 0.1667, 0.8333, 0.0685], ["N", 0.0, 0.0, 0.0685], ["N", 0.1667, 0.3333, 0.0685], ["N", 0.3333, 0.6667, 0.0685], ["N", 0.3333, 0.1667, 0.0685], ["N", 0.5, 0.5, 0.0685], ["N", 0.6667, 0.8333, 0.0685], ["N", 0.5, 0.0, 0.0685], ["N", 0.6667, 0.3333, 0.0685], ["N", 0.8333, 0.6667, 0.0685], ["N", 0.8333, 0.1667, 0.0685], ["Ga", 0.0, 0.5, 0.1099], ["Ga", 0.1667, 0.8333, 0.1099], ["Ga", 0.0, 0.0, 0.1099], ["Ga", 0.1667, 0.3333, 0.1099], ["Ga", 0.3333, 0.6667, 0.1099], ["Ga", 0.3333, 0.1667, 0.1099], ["Ga", 0.5, 0.5, 0.1099], ["Ga", 0.6667, 0.8333, 0.1099], ["Ga", 0.5, 0.0, 0.1099], ["Ga", 0.6667, 0.3333, 0.1099], ["Ga", 0.8333, 0.6667, 0.1099], ["Ga", 0.8333, 0.1667, 0.1099], ["N", 0.1667, 0.6667, 0.1235], ["N", 0.3333, 1.0, 0.1235], ["N", 0.1667, 0.1667, 0.1235], ["N", 0.3333, 0.5, 0.1235], ["N", 0.5, 0.8333, 0.1235], ["N", 0.5, 0.3333, 0.1235], ["N", 0.6667, 0.6667, 0.1235], ["N", 0.8333, 1.0, 0.1235], ["N", 0.6667, 0.1667, 0.1235], ["N", 0.8333, 0.5, 0.1235], ["N", 0.0, 0.8333, 0.1235], ["N", 1.0, 0.3333, 0.1235], ["Ga", 0.1667, 0.6667, 0.1649], ["Ga", 0.3333, 1.0, 0.1649], ["Ga", 0.1667, 0.1667, 0.1649], ["Ga", 0.3333, 0.5, 0.1649], ["Ga", 0.5, 0.8333, 0.1649], ["Ga", 0.5, 0.3333, 0.1649], ["Ga", 0.6667, 0.6667, 0.1649], ["Ga", 0.8333, 1.0, 0.1649], ["Ga", 0.6667, 0.1667, 0.1649], ["Ga", 0.8333, 0.5, 0.1649], ["Ga", 0.0, 0.8333, 0.1649], ["Ga", 1.0, 0.3333, 0.1649], ["N", 0.0, 0.5, 0.1784], ["N", 0.1667, 0.8333, 0.1784], ["N", 0.0, 0.0, 0.1784], ["N", 0.1667, 0.3333, 0.1784], ["N", 0.3333, 0.6667, 0.1784], ["N", 0.3333, 0.1667, 0.1784], ["N", 0.5, 0.5, 0.1784], ["N", 0.6667, 0.8333, 0.1784], ["N", 0.5, 0.0, 0.1784], ["N", 0.6667, 0.3333, 0.1784], ["N", 0.8333, 0.6667, 0.1784], ["N", 0.8333, 0.1667, 0.1784], ["Ga", 0.0, 0.5, 0.2199], ["Ga", 0.1667, 0.8333, 0.2199], ["Ga", 0.0, 0.0, 0.2199], ["Ga", 0.1667, 0.3333, 0.2199], ["Ga", 0.3333, 0.6667, 0.2199], ["Ga", 0.3333, 0.1667, 0.2199], ["Ga", 0.5, 0.5, 0.2199], ["Ga", 0.6667, 0.8333, 0.2199], ["Ga", 0.5, 0.0, 0.2199], ["Ga", 0.6667, 0.3333, 0.2199], ["Ga", 0.8333, 0.6667, 0.2199], ["Ga", 0.8333, 0.1667, 0.2199], ["N", 0.1667, 0.6667, 0.2334], ["N", 0.3333, 1.0, 0.2334], ["N", 0.1667, 0.1667, 0.2334], ["N", 0.3333, 0.5, 0.2334], ["N", 0.5, 0.8333, 0.2334], ["N", 0.5, 0.3333, 0.2334], ["N", 0.6667, 0.6667, 0.2334], ["N", 0.8333, 1.0, 0.2334], ["N", 0.6667, 0.1667, 0.2334], ["N", 0.8333, 0.5, 0.2334], ["N", 0.0, 0.8333, 0.2334], ["N", 1.0, 0.3333, 0.2334], ["H", 0.3333, 1.0, 0.255], ["H", 0.1667, 0.1667, 0.255], ["H", 0.3333, 0.5, 0.255], ["H", 0.5, 0.8333, 0.255], ["H", 0.6667, 0.6667, 0.255], ["H", 0.6667, 0.1667, 0.255], ["H", 0.8333, 0.5, 0.255], ["H", 0.0, 0.8333, 0.255], ["H", 1.0, 0.3333, 0.255], ["O", 0.3857, 0.547, 0.6899], ["O", 0.0029, 0.362, 0.6846], ["O", 0.1398, 0.4851, 0.7371], ["O", 0.6653, 0.6156, 0.69], ["O", 0.4444, 0.3029, 0.737], ["Mg", 0.6754, 0.0091, 0.6532], ["O", 0.2098, 0.6682, 0.6887], ["O", 0.5097, 0.0129, 0.6339], ["O", 0.1146, 0.5722, 0.8498], ["O", 0.6784, 0.8694, 0.8666], ["O", 0.4894, 0.573, 0.7469], ["Mg", 0.2689, 0.1977, 0.7616], ["O", 0.8194, 0.0093, 0.681], ["O", 0.7083, 0.6447, 0.8493], ["Mg", 0.6691, 0.4922, 0.657], ["O", 0.4885, 0.3204, 0.6816], ["Y", 0.3424, 0.8499, 0.6618], ["Mg", 0.2753, 0.6346, 0.8754], ["Mg", 0.8151, 0.0145, 0.9418], ["O", 0.9646, 0.1427, 0.9123], ["Mg", 0.3515, 0.3287, 0.6523], ["O", 0.3689, 0.9987, 0.8075], ["O", 0.9202, 0.1266, 0.7396], ["O", 0.3511, 0.6726, 0.9619], ["O", 0.1872, 0.252, 0.6891], ["O", 0.5224, 0.2815, 0.8424], ["Y", 0.6297, 0.1683, 0.9321], ["O", 0.6106, 0.1336, 0.74], ["Mg", 0.5776, 0.6733, 0.8721], ["Y", 0.8766, 0.1326, 0.8058], ["O", 0.6608, 0.9986, 0.9158], ["O", 0.0098, 0.9834, 0.6334], ["Y", 0.4287, 0.362, 0.8758], ["Mg", 0.5171, 0.9069, 0.8813], ["O", 0.0929, 0.8974, 0.8403], ["Y", 0.3778, 0.6891, 0.7266], ["Y", 0.4922, 0.9792, 0.7709], ["O", 0.1103, 0.0895, 0.7879], ["O", 0.5844, 0.8607, 0.75], ["Mg", 0.0685, 0.2946, 0.7192], ["O", 0.6645, 0.167, 0.6818], ["O", 0.8248, 0.6508, 0.6335], ["O", 0.1782, 0.334, 0.633], ["Y", 0.9751, 0.9741, 0.7545], ["Y", 0.9856, 0.343, 0.9332], ["O", 0.8162, 0.65, 0.9593], ["O", 0.344, 0.331, 0.7937], ["O", 0.8272, 0.7504, 0.7511], ["Y", 0.1963, 0.6963, 0.9357], ["Y", 0.3546, 0.5174, 0.9295], ["Mg", 0.1571, 0.8737, 0.878], ["Mg", 0.4856, 0.4745, 0.7108], ["Mg", 0.8154, 0.6542, 0.7153], ["Mg", 0.4873, 0.1653, 0.6553], ["O", 0.6684, 0.0958, 0.8023], ["Y", 0.2134, 0.7679, 0.8216], ["O", 0.1578, 0.8022, 0.633], ["O", 0.6294, 0.1043, 0.8669], ["O", 0.2326, 0.2515, 0.8496], ["Mg", 0.8513, 0.5992, 0.773], ["O", 0.3053, 0.8283, 0.7435], ["O", 0.1502, 0.8444, 0.96], ["Mg", 0.6818, 0.4791, 0.8303], ["O", 0.1795, 0.0475, 0.7335], ["O", 0.8282, 0.3472, 0.9058], ["O", 0.1094, 0.9961, 0.9021], ["Mg", 0.5489, 0.1143, 0.831], ["O", 0.6427, 0.3187, 0.9633], ["O", 0.164, 0.3336, 0.9595], ["O", 0.4063, 0.738, 0.9085], ["Mg", 0.9628, 0.4686, 0.8237], ["Mg", 0.5222, 0.8457, 0.942], ["Mg", 0.1226, 0.5283, 0.7763], ["O", 0.3854, 0.5484, 0.8579], ["O", 0.8188, 0.177, 0.9611], ["Mg", 0.7839, 0.0668, 0.8801], ["O", 0.6724, 0.5412, 0.7914], ["Y", 0.2137, 0.4987, 0.6649], ["O", 0.5218, 0.8505, 0.6872], ["O", 0.8173, 0.4797, 0.6829], ["O", 0.0309, 0.5239, 0.9608], ["Y", 0.0061, 0.1429, 0.659], ["O", 0.55, 0.2923, 0.9054], ["O", 0.9791, 0.9914, 0.9602], ["O", 0.2621, 0.3117, 0.9059], ["O", 0.5074, 0.5049, 0.6349], ["O", 0.1477, 0.5144, 0.9078], ["O", 0.8478, 0.1701, 0.6317], ["Y", 0.1586, 0.1551, 0.9361], ["Y", 0.2521, 0.1113, 0.8213], ["Y", 0.9973, 0.8065, 0.6568], ["O", 0.3194, 0.0099, 0.6851], ["Y", 0.0086, 0.549, 0.7107], ["O", 0.3417, 0.1729, 0.6326], ["Mg", 0.305, 0.1693, 0.7026], ["O", 0.6587, 0.3325, 0.6326], ["O", 0.9275, 0.0955, 0.8497], ["Mg", 0.5038, 0.4307, 0.7703], ["Y", 0.6398, 0.4759, 0.936], ["O", 0.6754, 0.843, 0.9609], ["O", 0.296, 0.6402, 0.7987], ["Y", 0.8229, 0.3249, 0.6572], ["O", 0.6684, 0.8558, 0.6309], ["Mg", 0.0861, 0.1627, 0.8781], ["Mg", 0.2086, 0.8951, 0.7189], ["Y", 0.5668, 0.7013, 0.6627], ["Y", 0.7028, 0.0245, 0.7166], ["O", 0.8217, 0.9097, 0.7981], ["Mg", 0.9721, 0.5209, 0.8822], ["O", 0.0128, 0.6118, 0.7932], ["O", 0.0352, 0.36, 0.8034], ["Y", 0.2574, 0.4384, 0.8213], ["O", 0.4727, 0.466, 0.9616], ["O", 0.0143, 0.7609, 0.7027], ["O", 0.0425, 0.7082, 0.9033], ["O", 0.8159, 0.4942, 0.7379], ["O", 0.8199, 0.4417, 0.8496], ["O", 0.4829, 0.9887, 0.9597], ["Mg", 0.6808, 0.297, 0.8746], ["Y", 0.8571, 0.8618, 0.842], ["Y", 0.9775, 0.8147, 0.9343], ["Y", 0.6376, 0.3059, 0.7164], ["Y", 0.649, 0.732, 0.7752], ["O", 0.3177, 0.8419, 0.8645], ["O", 0.3447, 0.6701, 0.6348], ["O", 0.5425, 0.5503, 0.9051]]}, "definitions": "The barrier for holes is the channel's valence edge less the insulator's, and that for electrons is the insulator's conduction edge less the channel's. By our own rule, the glass's valence edge passes over one filled level for every 20 anions, which in oxides usually puts it 0.2 to 0.7 eV under the highest, and with nitrogen can put it further. Its conduction edge passes over up to as many empty levels that are spread over fewer than ten atoms.", "run_times": ["r²SCAN and HSE06 on the channel's crystal (4 atoms): 11 s on 16 vCPUs (Intel Xeon).", "melt, quench and vibrations of the glass with PET-MAD, 6 runs (108 atoms): 1,428 to 1,977 s each on 4 vCPUs (AMD EPYC).", "r²SCAN relaxation of the glass in the DFT code, 6 runs (108 atoms): 84 to 479 s each on 16 vCPUs (AMD EPYC, Intel Xeon).", "levels of the glass in the DFT code, once with HSE06 and twice with dielectric-dependent PBE0, 6 runs (108 atoms): 195 to 563 s each on 16 vCPUs (AMD EPYC, Intel Xeon).", "melt and quench of the insulator on the channel with PET-MAD, 10 runs (294 atoms): 842 to 1,812 s each on 16 vCPUs (AMD EPYC, Intel Xeon).", "r²SCAN relaxation of the stack in the DFT code, 10 runs (384 atoms): 378 to 953 s each on 16 vCPUs (AMD EPYC, Intel Xeon)."]}